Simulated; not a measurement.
{"formula": "Fe2CrAl", "space_group": "Fm-3m", "property": "magnetic ground state among collinear orders", "method": {"name": "r²SCAN", "program": "dft", "known_error": "On metals of V to Ni other than oxides and halides in our tests, it told rightly whether a magnet has a net moment or is an antiferromagnet in 82 of 96, made strong magnets' net moments 14% too large on average, and gave moments to 13 of 22 that have no magnetic order."}, "notes": ["The moments are spins alone, and a site's is that within a sphere whose radius is about 0.4 of its atom's shortest bond.", "r²SCAN puts the magnetic metals Cr, Fe and Co too low in energy beside many of their compounds, so one that has been made can seem unstable, most of all where that element is among its competing phases.", "r²SCAN can give a metal moments that are too large, or that the real one lacks, and can choose the wrong order."], "caution": "Some of these results are doubtful; see the notes after them.", "structure": {"cell": {"a": 5.778}, "sites": [["Fe", "8c", 0.25, 0.25, 0.25], ["Cr", "4a", 0, 0, 0], ["Al", "4b", 0.5, 0.5, 0.5]], "relaxed_in": "r²SCAN", "starting_structure": "a calculated one from the Materials Project"}, "values": {"magnetic_order": "antiferromagnetic", "kind_of_order_is_decided_in_this_method": true, "net_moment_μB_per_formula_unit": 0.0, "site_moments_μB": {"Fe": [2.4, -2.4], "Cr": [1.17, -1.17]}, "list_of_orders": [{"order": "the ground state's order (spins opposed in half of the Cr–Fe pairs at 2.53 Å and 1/3 of the Fe–Fe pairs at 2.92 Å)", "energy_meV_per_magnetic_atom": -124}, {"order": "spins opposed in half of the Cr–Fe pairs at 2.53 Å and 2/3 of the Fe–Fe pairs at 2.92 Å (1.6 μB on Cr)", "energy_meV_per_magnetic_atom": -3.5}, {"order": "spins opposed in half of the Cr–Fe pairs at 2.53 Å and all of the Fe–Fe pairs at 2.92 Å (0.9 to 2.0 μB on Fe and 2.1 μB on Cr)", "energy_meV_per_magnetic_atom": -3.4}, {"order": "Cr opposed to Fe (spins opposed in all of the Cr–Fe pairs at 2.53 Å and none of the Fe–Fe pairs at 2.92 Å) (2.5 μB on Cr)", "energy_meV_per_magnetic_atom": 0}]}, "measured": ["Measured: saturation moment per atom 0.3952 μB (2 K, SQUID).", "Measured: saturation moment per atom 0.417 μB (L2_1)."], "ground_state": {"method": "r²SCAN", "program": "dft", "energy_above_hull_meV_per_atom": 176}, "notes_on_the_results": {"notes": ["By their coarse meshes of k-points, the list's energies can be several meV off.", "Spins are opposed in half of the Cr–Fe pairs at 2.50 Å and in 1/3 of the Fe–Fe pairs at 2.89 Å. The spins form (100) layers 1.4 Å apart, two up and two down.", "This is the lowest state found from 13 collinear starts. The list's distances and energies, per Fe or Cr atom, are from rougher runs with fewer k-points, on the structure relaxed from parallel spins. With the two compared states relaxed and with the full k-points, this state lies 142 meV per Fe or Cr atom below the state that parallel spins led to. Some spins of a parallel start turned over by themselves, so there is no relaxed parallel state to compare with. The list leaves out further states, from +11.8 up.", "In its magnetic order, a distortion strains the crystal by up to 0.6% and shifts atoms by up to 0.06 Å, which is averaged out in the structure that is given."]}}